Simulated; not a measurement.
{"formula": "Ga2AlN3", "space_group": "Imm2", "property": "phonon spectrum", "method": {"name": "harmonic phonons by finite displacements in r²SCAN", "program": "The DFT code for the forces and phonopy 4.13 for the interpolation, with our own scripts for the force constants and sums", "known_error": "In our tests of r²SCAN on insulators without moments, the highest optical frequency at Γ, without any longitudinal shift, was typically 1.3% from the measured one (91 crystals) and the entropy at 298 K 1.2% (62), with nine in ten within about 6 and 4%, but one soft polar mode was 30% too low."}, "notes": ["The force constants are from frozen waves at 11 distinct wavevectors, on a superlattice that is at least 10 Å across.", "The LO–TO splitting is from Born charges and ε∞ found by perturbation theory with r²SCAN.", "The optical frequencies at Γ are without the shift of the longitudinal modes.", "The sums over the modes are given whether or not the crystal survives to each temperature, and leave out anharmonicity and thermal expansion.", "An instability between the calculated wavevectors could be missed, as could a weak one to a uniform strain.", "The Debye temperature is that of a Debye spectrum with the same mean frequency, and can lie far from the usual one, which rests on the sound waves.", "The dispersion's lines are in the reciprocal axes of the conventional cell, and run from Γ up to the wave that doubles the primitive cell. A point with * is interpolated, which is least sure for the lowest branches, and can make a real mode imaginary. At ζ = 0 the longitudinal modes have their shift for that direction.", "Wavevectors q are in the reciprocal axes of the conventional cell. After ≡ comes the shortest equivalent one.", "The remaining notes are on the crystal's structure and ground state.", "The gap in r²SCAN is typically 20 to 30% too narrow, by our tests."], "values": {"has_imaginary_modes": false, "highest_frequency_cm-1": 815, "optical_frequencies_at_gamma_cm-1": [180, 254, 266, 274, 390, 400, 564, 591, 593, 597, 641, 666, 673, 711, 714], "highest_longitudinal_frequency_at_gamma_cm-1": 815, "frequencies_at_zone_boundary_cm-1": {"q = (0, 0, 1) ≡ (0, 1, 0)": [111, 132, 164, 199, 209, 236, 255, 345, 438, 556, 587, 596, 632, 638, 668, 698, 762, 781], "q = (0, 1/2, 1/2)": [146, 153, 154, 163, 199, 232, 262, 367, 431, 567, 573, 582, 612, 644, 668, 717, 744, 770], "q = (1/2, 0, 1/2)": [155, 156, 194, 240, 256, 286, 377, 407, 481, 574, 605, 616, 625, 654, 675, 708, 710, 715], "q = (1/2, 1/2, 0)": [179, 200, 202, 220, 243, 284, 360, 404, 475, 581, 599, 620, 648, 658, 666, 706, 726, 727]}, "dispersion_cm-1": {"(ζ, 0, 0)": {"ζ = 0": [0, 0, 0, 180, 256, 266, 274, 390, 400, 591, 593, 597, 626, 641, 673, 711, 714, 806], "ζ = 1/4*": [92, 144, 199, 219, 249, 254, 349, 400, 403, 587, 597, 614, 640, 646, 667, 708, 710, 779], "ζ = 1/2": [162, 202, 207, 220, 239, 292, 360, 410, 468, 576, 601, 620, 648, 653, 668, 716, 717, 728], "ζ = 3/4*": [168, 177, 188, 212, 216, 261, 355, 362, 413, 581, 590, 618, 642, 645, 661, 714, 755, 761], "ζ = 1": [111, 132, 164, 199, 209, 236, 255, 345, 438, 556, 587, 596, 632, 638, 668, 698, 762, 781]}, "(0, ζ, 0)": {"ζ = 0": [0, 0, 0, 180, 254, 266, 275, 399, 400, 564, 591, 593, 640, 666, 673, 692, 711, 815], "ζ = 1/4*": [32, 51, 76, 176, 254, 258, 268, 392, 408, 563, 592, 593, 637, 666, 667, 693, 718, 812], "ζ = 1/2": [63, 98, 144, 165, 240, 251, 255, 378, 421, 560, 593, 594, 631, 657, 667, 695, 732, 804], "ζ = 3/4*": [92, 139, 148, 195, 217, 235, 255, 357, 433, 557, 590, 596, 629, 645, 668, 697, 750, 791], "ζ = 1": [111, 132, 164, 199, 209, 236, 255, 345, 438, 556, 587, 596, 632, 638, 668, 698, 762, 781]}, "(0, 0, ζ)": {"ζ = 0": [0, 0, 0, 180, 254, 266, 274, 390, 407, 564, 591, 597, 641, 666, 673, 690, 714, 813], "ζ = 1/4*": [88, 99, 137, 171, 230, 242, 244, 401, 408, 571, 586, 592, 627, 649, 667, 707, 720, 801], "ζ = 1/2": [146, 150, 152, 170, 185, 232, 262, 390, 414, 567, 573, 582, 619, 633, 668, 727, 734, 773], "ζ = 3/4*": [120, 139, 143, 148, 212, 250, 288, 375, 410, 561, 573, 591, 614, 640, 668, 725, 758, 762], "ζ = 1": [111, 132, 164, 199, 209, 236, 255, 345, 438, 556, 587, 596, 632, 638, 668, 698, 762, 781]}}, "density_of_states": {"bin_width_cm-1": 50, "percent_of_modes": [0, 1, 4, 12, 10, 7, 1, 8, 5, 1, 0, 11, 15, 8, 13, 4, 0]}, "mean_frequency_cm-1": 458, "mean_frequency_by_element_cm-1": {"Ga": 243, "Al": 437, "N": 608}, "debye_temperature_of_the_mean_frequency_K": 879, "widest_gap_cm-1": 75, "branch_groups": [{"branches": 9, "range_cm-1": [0, 481], "kinetic_energy_percent": {"Ga": 63, "Al": 24, "N": 13}}, {"branches": 6, "range_cm-1": [556, 680], "kinetic_energy_percent": {"N": 87}}, {"branches": 3, "range_cm-1": [690, 815], "kinetic_energy_percent": {"N": 87, "Al": 11}}], "zero_point_energy_meV_per_atom": 85.2, "vibrational_free_energy_meV_per_atom": {"50 K": 85, "100 K": 84, "200 K": 79, "298 K": 68, "600 K": 1, "1000 K": -140}, "vibrational_entropy_J_per_K_mol_atoms": {"50 K": 0.4, "100 K": 2.5, "200 K": 8.2, "298 K": 13.9, "600 K": 27.7, "1000 K": 39.6}, "isochoric_heat_capacity_J_per_K_mol_atoms": {"50 K": 1.3, "100 K": 5.2, "200 K": 11.9, "298 K": 16.6, "600 K": 22.2, "1000 K": 23.9}, "isochoric_specific_heat_at_298_K_J_per_g_K": 0.477, "mean_on_site_force_constant_N_per_m": {"Ga": 305, "Al": 349, "N": 322}, "rms_displacement_along_one_axis_at_298_K_Å": {"Ga": 0.057, "Al": 0.057, "N": 0.061}, "rms_displacement_along_one_axis_at_0_K_Å": {"Ga": 0.035, "Al": 0.042, "N": 0.048}, "rms_displacement_by_axis_at_298_K_Å": {"Ga": {"a": 0.057, "b": 0.057, "c": 0.057}, "Al": {"a": 0.057, "b": 0.056, "c": 0.057}, "N": {"a": 0.061, "b": 0.06, "c": 0.061}}}, "structure": {"cell": {"a": 3.151, "b": 9.453, "c": 4.451}, "sites": [["Ga", "4d", 0, 0.3341, 0], ["Al", "2a", 0, 0, 0.0011], ["N", "2b", 0, 0.5, 0.7377], ["N", "4d", 0, 0.1627, 0.7565]], "relaxed_in": "r²SCAN", "starting_structure": "a calculated one from the Alexandria database"}, "ground_state": {"method": "r²SCAN", "program": "dft", "energy_above_hull_meV_per_atom": 13, "magnetic_order": "none"}, "notes_on_the_results": {"notes": ["The zone's boundary is listed only where a wave doubles the cell. The softest mode there has 87% of its kinetic energy on Ga and 13% on N, and moves the atoms mostly along a. Ga moves furthest."]}, "run_times": {"this_property": ["r²SCAN single point, 50 runs: from 8 s (6 atoms, 288 k-points) to 30 s (12 atoms, 144 k-points) on 4 vCPUs, summing to 15 min.", "r²SCAN single point, 58 runs: from 9 s (24 atoms, 72 k-points) to 43 s (48 atoms, 36 k-points) on 16 vCPUs (AMD EPYC), summing to 20 min.", "r²SCAN DFPT permittivity and Born charges with their ground state (6 atoms, 240 k-points, further k-points of its own for the field's response): 14 s on 4 vCPUs (Intel Xeon 6975P-C).", "phonopy, phonon spectrum and thermal properties from given force constants (6 atoms): 3 s on 4 vCPUs (Intel Xeon).", "phonopy, phonon density of states from given force constants (6 atoms): 2 s on 4 vCPUs (Intel Xeon).", "phonopy, phonon dispersion from given force constants (6 atoms): 1 s on 4 vCPUs (Intel Xeon).", "Together these used 6.4 vCPU-hours."]}}